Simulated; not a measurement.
{"property": "how strain changes a hop's barrier", "host": "zinc-blende ZnS", "formula": "ZnS", "defect": "an interstitial Ru", "symbol": "Ru_i", "method": "Plane-wave PAW DFT, in a supercell of 256 sites with one k-point away from Γ, Gaussian smearing of 0.01 eV and no symmetry, at 0 K and without vibrations, dispersion or spin–orbit coupling. The starts are the lowest form and the highest saddle of the lowest path for long-range travel that a search with elastic bands had found in r²SCAN, without strain and with an older build. r²SCAN relaxed the atoms to 0.005 eV/Å without strain, and to 0.01 at each strain of the series. The saddle, to twice those forces, came from a minimum-mode search that tested its curvature and order once but not its ends, and was mostly followed by relaxations across that mode and our own Newton steps along it. HSE06 and PBEsol each moved the atoms again, without strain. Each method has its own lattice and elastic constants, and its cutoff's middle is 450 eV in r²SCAN, 390 eV in HSE06 and 390 eV in PBEsol. Each relaxed cell was searched for lower electronic states, with an open shell's net spin held. A strained one starts from the unstrained structure and magnetic order, so another form may come lower under strain. Dipoles come from the stress less the perfect supercell's, averaged over the defect's own symmetry.", "known_error": "This kind missed its check against measurements. The main methods missed five measured migration volumes, all small, by 93% of their mean size on average. Only one was in a host with a gap, germanium, where r²SCAN has the right sign but over twice the size. No saddle's anisotropy was checked. A migration volume can depend on the supercell's size, mostly in oxides and Ge. In r²SCAN a larger supercell changed 13 of 77 migration volumes by over 10% and 0.5 Å³, with a median of 19% among those. Ten of them were among the 32 in oxides, and two among the five in Ge.", "definitions": "Strain and stress are positive in tension. The conventional cell's a lies along x and its b in the plane of x and y, and tensors are listed as xx, yy, zz, yz, xz and xy. The elastic dipole is minus the formation energy's slope in the strain, with the atoms' chemical potentials fixed. The relaxation volume is that energy's slope in the pressure, where 1 Å³ is 6.24 meV/GPa. It's the crystal's change of volume at a fixed number of sites. An atom's listed neighbours are only its nearest, and may leave out bonds that are over about a tenth longer. The barrier is the saddle's energy over the lowest form's, which needn't lie beside it, and leaves out the defect's formation. The migration dipole is the saddle's less the mean over the lowest form's orientations, and a positive migration volume means that pressure raises the barrier. Under biaxial strain the crystal is a film on the named plane with a free face, and under uniaxial stress a bar along the named direction with free sides, both by linear elasticity. Slopes are for the printed orientation under each equivalent plane or direction. The series takes at each sign the one that lowers the energy most, as if the defect could turn, and does so for the form and the saddle separately, so it gives the easiest copy of this hop, which needn't be enough for long-range travel. The barrier's slopes hold only while a strain splits the lowest form's orientations by less than kT.", "notes": ["This charge needn't be the stable one at a given Fermi level."], "host_crystal": {"space_group": "F-43m", "a_b_c_Å": {"r²SCAN": [5.39, 5.39, 5.39], "HSE06": [5.425, 5.425, 5.425], "PBEsol": [5.357, 5.357, 5.357]}, "volume_per_atom_Å3": {"r²SCAN": 19.58, "HSE06": 19.96, "PBEsol": 19.21}, "bulk_modulus_GPa": {"r²SCAN": 79, "HSE06": 75, "PBEsol": 79}, "elastic_constants_in_r²SCAN_GPa": {"C11": 107, "C12": 64, "C44": 50}, "band_gap_eV": {"r²SCAN": 2.71, "HSE06": 3.28, "PBEsol": 2.09}, "gap_under_pressure_meV_per_GPa": {"r²SCAN": 58.5, "HSE06": 63.2, "PBEsol": 54.6}}, "lowest_form": {"charge": 0, "net_spin_μB": 2, "structure_in_r²SCAN": {"point_group_within_0.04_Å": "-43m", "in_words": "One Ru lies between the sites, with 4 Zn at 2.51 Å and 6 S at 2.74 Å. The largest moments, in μB, are 1.59 on Ru.", "nearest_atoms_Å": ["Ru 0.00 0.00 0.00", "Zn 1.45 1.45 1.45", "Zn 1.45 -1.45 -1.45", "Zn -1.45 1.45 -1.45", "Zn -1.45 -1.45 1.45", "S 0.00 0.00 2.74", "S 0.00 0.00 -2.74", "S 0.00 -2.74 0.00", "S 2.74 0.00 0.00", "S -2.74 0.00 0.00", "S 0.00 2.74 0.00"]}, "Bader_charges_and_volumes_in_r²SCAN": "Ru +0.15 e and 17.1 Å³; the perfect host's S -0.97 e and 26.1 Å³; the perfect host's Zn +0.97 e and 13.1 Å³", "elastic_dipole_eV": {"r²SCAN": [6.4, 6.4, 6.4, 0.0, 0.0, 0.0], "HSE06": [5.6, 5.6, 5.6, 0.0, 0.0, 0.0], "PBEsol": [5.3, 5.3, 5.3, 0.0, 0.0, 0.0]}, "relaxation_volume_Å3": {"r²SCAN": 13.0, "HSE06": 12.1, "PBEsol": 10.7}}, "saddle": {"charge": 0, "net_spin_μB": 2, "structure_in_r²SCAN": {"point_group_within_0.04_Å": "m", "in_words": "One Ru lies between the sites, with 2 S at 2.31 Å, 1 Zn at 2.31 Å and 2 Zn at 2.72 Å. One Zn has 1 S at 2.17 Å, 1 Ru at 2.31 Å and 1 S at 2.40 Å, and lies 0.65 Å from a site of Zn, which in the perfect crystal has 4 neighbours at a mean 2.33 Å. The host's other largest moves are S by 0.44 Å, S by 0.32 Å and S by 0.32 Å. The largest moments, in μB, are 1.52 on Ru, 0.10 on S and 0.10 on S.", "nearest_atoms_Å": ["Zn -1.01 0.40 -0.40", "Ru 1.01 -0.40 0.40", "S -2.11 1.73 -1.73", "S 1.04 -1.41 -1.68", "S 1.04 1.68 1.41", "S -1.89 -1.18 1.18", "Zn 2.34 0.18 2.69", "Zn 2.34 -2.69 -0.18"]}, "Bader_charges_and_volumes_in_r²SCAN": "Ru +0.16 e and 19.4 Å³; Zn +0.73 e and 15.7 Å³", "elastic_dipole_eV": {"r²SCAN": [11.6, 9.8, 9.8, 1.4, 2.4, -2.4], "HSE06": [11.0, 9.3, 9.3, 1.3, 2.4, -2.4], "PBEsol": [10.2, 9.0, 9.0, 0.8, 2.2, -2.2]}, "relaxation_volume_Å3": {"r²SCAN": 21.1, "HSE06": 21.1, "PBEsol": 19.1}}, "hop": {"largest_moves_between_its_ends": "Ru by (1.0, 1.0, -1.6) Å", "barrier_eV": {"r²SCAN": 0.66, "HSE06": 0.62, "PBEsol": 0.62}, "migration_dipole_eV": {"r²SCAN": [5.2, 3.4, 3.4, 1.4, 2.4, -2.4], "HSE06": [5.4, 3.6, 3.6, 1.3, 2.4, -2.4], "PBEsol": [4.9, 3.7, 3.7, 0.8, 2.2, -2.2]}, "migration_volume_Å3": {"r²SCAN": 8.1, "HSE06": 9.0, "PBEsol": 8.4}, "slopes_of_the_barrier": {"meV_per_%_of_biaxial_strain": {"(0 0 1), (0 1 0)": {"r²SCAN": -45, "HSE06": -47, "PBEsol": -42}, "(1 0 0)": {"r²SCAN": -6, "HSE06": -10, "PBEsol": -14}}, "meV_per_%_of_strain_under_uniaxial_stress": {"[1 1 0], [1 0 -1]": {"r²SCAN": 0, "HSE06": -1, "PBEsol": 0}, "[1 -1 0], [1 0 1]": {"r²SCAN": -47, "HSE06": -47, "PBEsol": -42}, "[0 1 1]": {"r²SCAN": -17, "HSE06": -18, "PBEsol": -15}, "[0 1 -1]": {"r²SCAN": 11, "HSE06": 8, "PBEsol": 0}}}, "classical_rates_with_an_assumed_prefactor_of_1e13_per_s": {"at_400_°C": {"log10_of_hops_per_s": {"r²SCAN": 8.1, "HSE06": 8.4, "PBEsol": 8.4}, "factor_at_1_GPa_of_pressure": {"r²SCAN": 0.42, "HSE06": 0.38, "PBEsol": 0.41}, "range_of_the_methods_in_decades": 0.3}}}, "agreement_of_the_methods": "Each of the defect's volumes and slopes has 3 methods. Of the 8 that aren't close to zero, they agree on every sign, and their range is a median 15% of the largest size.", "series_in_r²SCAN": {"hydrostatic_pressure": {"volume_change_%": [-1.5, 0.0, 1.5], "pressure_GPa": [1.22, 0.0, -1.14], "lowest_form": {"change_in_formation_energy_meV": [98, 0, -93], "mean_distance_from_Ru_to_its_4_nearest_Zn_Å": [2.502, 2.509, 2.516]}, "saddle": {"change_in_formation_energy_meV": [158, 0, -153], "mean_distance_from_Ru_to_its_2_nearest_S_Å": [2.305, 2.312, 2.319]}, "barrier_eV": [0.716, 0.655, 0.596]}, "biaxial_strain_on_(0 0 1)_unless_another_is_named": {"strain_%": [-2.0, -1.0, 0.0, 1.0, 2.0], "stress_GPa": [-2.03, -0.98, 0.0, 0.92, 1.78], "volume_change_per_unit_strain": 0.8, "lowest_form": {"change_in_formation_energy_meV": [95, 49, 0, -55, -117], "mean_distance_from_Ru_to_its_4_nearest_Zn_Å": [2.502, 2.506, 2.509, 2.513, 2.517]}, "saddle": {"plane": ["(1 0 0)", "(1 0 0)", null, "(0 0 1)", "(0 0 1)"], "change_in_formation_energy_meV": [110, 56, 0, -99, -204], "mean_distance_from_Ru_to_its_2_nearest_S_Å": [2.3, 2.305, 2.312, 2.314, 2.319]}, "barrier_eV": [0.671, 0.662, 0.655, 0.611, 0.569]}, "uniaxial_stress_along_[1 1 0]_unless_another_is_named": {"strain_%": [-1.0, 0.0, 1.0], "stress_GPa": [-0.99, 0.0, 0.96], "volume_change_per_unit_strain": 0.41, "lowest_form": {"change_in_formation_energy_meV": [25, 0, -28], "mean_distance_from_Ru_to_its_4_nearest_Zn_Å": [2.507, 2.509, 2.511]}, "saddle": {"direction": ["[0 1 -1]", null, "[1 -1 0]"], "change_in_formation_energy_meV": [14, 0, -75], "mean_distance_from_Ru_to_its_2_nearest_S_Å": [2.313, 2.312, 2.312]}, "barrier_eV": [0.644, 0.655, 0.609]}}, "run_times": ["r²SCAN relaxation and search for lower states of the perfect supercell, in the DFT code (256 atoms): 191 s on 32 vCPUs (AMD EPYC).", "r²SCAN relaxation and search for lower states, in the DFT code (257 atoms): 375 s on 32 vCPUs (AMD EPYC 9755).", "r²SCAN relaxations and searches for lower states under strain of the perfect supercell, in the DFT code, 6 runs (256 atoms): 303 to 923 s each on 32 vCPUs (AMD EPYC, Intel Xeon).", "r²SCAN relaxations and searches for lower states under strain, in the DFT code (257 atoms): 3,194 s on 32 vCPUs (AMD EPYC 9755).", "r²SCAN saddle search and search for lower states, in the DFT code (257 atoms): 3,852 s on 32 vCPUs (AMD EPYC 9755).", "r²SCAN saddle searches and searches for lower states under strain, in the DFT code (257 atoms): 4,851 s on 32 vCPUs (AMD EPYC 9755).", "HSE06 relaxation and search for lower states of the perfect supercell, in the DFT code (256 atoms): 50 s on one H200.", "HSE06 relaxation and search for lower states, in the DFT code (257 atoms): 60 s on one H100.", "HSE06 saddle search and search for lower states, in the DFT code (257 atoms): 115 s on one H100.", "PBEsol relaxation and search for lower states of the perfect supercell, in the DFT code (256 atoms): 278 s on 16 vCPUs (Intel Xeon).", "PBEsol relaxation and search for lower states, in the DFT code (257 atoms): 564 s on 16 vCPUs (AMD EPYC 9755).", "PBEsol saddle search and search for lower states, in the DFT code (257 atoms): 822 s on 16 vCPUs (AMD EPYC 9755)."]}